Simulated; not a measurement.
{"formula": "Cs2Mg3AcF12", "space_group": "R-3m", "property": "a calculation that gave no result", "of": {"calculation": "magnetocrystalline anisotropy", "settings": {"functional": "r2SCAN", "self-consistent": false}}, "method": {"name": "magnetocrystalline anisotropy, for the crystal as relaxed in r²SCAN", "program": "dft"}, "notes": ["The remaining notes are on the crystal's structure and ground state.", "r²SCAN can give a metal moments that are too large, or that the real one lacks, and can choose the wrong order."], "caution": "The crystal's structure or ground state is in some doubt; see the notes after the results.", "structure": {"cell": {"a": 7.573, "c": 17.49}, "sites": [["Cs", "6c", 0, 0, 0.3947], ["Mg", "9d", 0.5, 0, 0.5], ["Ac", "3a", 0, 0, 0], ["F", "18h", 0.1216, 0.8784, 0.1497], ["F", "18h", 0.1579, 0.8421, 0.7207]], "relaxed_in": "r²SCAN", "starting_structure": "a calculated one from the Alexandria database"}, "ground_state": {"method": "r²SCAN", "program": "dft", "energy_above_hull_meV_per_atom": 61, "magnetic_order": "ferromagnetic", "kind_of_order_is_decided_in_this_method": false}, "notes_on_the_results": {"notes": ["The anisotropy is not settled, since in r²SCAN the moments shrink to 0.10 μB or less, from 0.10 in the ground state.", "The remaining notes are on the crystal's structure and ground state.", "The magnetic order is undecided, since a rougher run with opposed spins, which are slight within the atomic spheres, ended near or below parallel spins and wasn't followed up.", "The ground state's Fermi level lies less than 0.1 eV below a gap of about 7.9 eV, with 1 hole between them for every 18 atoms. The crystal's carriers and moments are those of holes in its anions' p bands. A functional without exact exchange spreads such holes too far, and so can a hybrid on the same symmetric structure. A real crystal would probably trap them, on single anions or in bonds between two, and not be a magnetic metal."]}, "run_times": {"this_calculation": ["r²SCAN single point with force-theorem magnetic anisotropy (18 atoms, 5×5×5 k-mesh, spin-polarised): 63 s on 16 vCPUs (Intel Xeon)."]}}